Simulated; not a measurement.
{"formula": "Y4NS3", "space_group": "I4/mmm", "property": "relaxed structure and formation energy", "method": {"name": "r²SCAN", "program": "dft", "known_error": "On compounds other than oxides and halides in our tests, it missed measured formation enthalpies by 0.06 eV per atom and volumes by 1.6% on average. Its competing phases and elements may have used any of our builds. Put on one zero, their energies agreed within 0.13 meV per atom in nine of ten, but about one magnetic run in fifty ended in another state."}, "notes": ["A learned potential took the relaxation's first steps, and DFT finished it. No distortion of lower symmetry was looked for, except any that an order of spins or orbitals brings, so the crystal may be unstable against one.", "The hull is built from a list of measured and predicted phases of these elements, in the same method. Most of those were relaxed by a learned potential and then loosely by DFT, which in a few left the potential's cell as it was.", "In our tests the cohesive energies of 22 transition metals missed by 0.4 eV per atom on average, and a compound carries its elements' errors in proportion.", "The states at the Fermi level are averaged over about 0.1 eV.", "A label such as Y1 counts that element's sites, in the structure's order.", "The formation energy is relative to hcp Y (ferromagnetic in r²SCAN, unlike the real metal; the moments lower that metal by about 40 meV per Y atom), N₂ molecules and orthorhombic S₈.", "Our list of phases has no other structure of this formula, so none was compared."], "structure": {"cell": {"a": 5.409, "c": 10.765}, "sites": [["Y", "4c", 0, 0.5, 0], ["Y", "4e", 0, 0, 0.2182], ["N", "2a", 0, 0, 0], ["S", "2b", 0, 0, 0.5], ["S", "4d", 0, 0.5, 0.25]], "relaxed_in": "r²SCAN", "before_relaxation": {"source": "a calculated one from the Open Quantum Materials Database", "space_group": "I4/mmm", "cell": {"a": 5.416, "c": 10.799}, "sites": [["Y", "4c", 0, 0.5, 0], ["Y", "4e", 0, 0, 0.2178], ["N", "2a", 0, 0, 0], ["S", "2b", 0, 0, 0.5], ["S", "4d", 0, 0.5, 0.25]]}}, "values": {"formation_energy_eV_per_atom": -2.089, "energy_above_hull_meV_per_atom": 99, "cohesive_energy_eV_per_atom": 5.86, "band_gap_eV": 0.0, "states_at_fermi_level_per_eV_per_atom": 0.34, "unenhanced_sommerfeld_coefficient_mJ_per_K2_per_mol_of_atoms": 0.81, "density_g_per_cm3": 4.91, "volume_Å3_per_atom": 19.68, "magnetic_order": "none", "dimensions_of_bonding": 3, "is_polar": false, "nearest_neighbours_Å": {"Y–N": 2.35, "Y–S": 2.69}, "neighbours": {"Y1": "4 S (2 at 2.69 and 2 at 2.70 Å), 2 N at 2.70 Å and 4 Y at 3.58 Å [YS₄N₂ octahedron]", "Y2": "1 N at 2.35 Å, 5 S (4 at 2.73 and 1 at 3.03 Å) and 4 Y at 3.58 Å [YNS₅ octahedron, uneven bonds, angles 83 to 97°]", "N": "6 Y (2 at 2.35 and 4 at 2.70 Å, the nearest two 180° apart)", "S1": "6 Y (4 at 2.70 and 2 at 3.03 Å)", "S2": "6 Y (2 at 2.69 and 4 at 2.73 Å)"}, "lowest_mixture_of_other_formulas": [{"formula": "YS", "space_group": "Fm-3m", "share_of_atoms": 0.625, "formation_energy_eV_per_atom": -2.264, "structure_is_from": "the Materials Project"}, {"formula": "Y3N2S", "space_group": "P-3m1", "share_of_atoms": 0.375, "formation_energy_eV_per_atom": -2.062, "structure_is_from": "OQMD"}], "energy_above_that_mixture_meV_per_atom": 99}, "notes_on_the_results": {"notes": ["Through its 2 N and 4 S, Y1 shares edges with 12 Y, and corners with 6 Y (Y–S/N–Y 180°). Through its 1 N and 5 S, Y2 shares edges with 12 Y, and corners with 6 Y (Y–N/S–Y 166 to 180°).", "No lower state came from starting with parallel spins."]}, "run_times": {"relaxation_and_ground_state": ["The learned potential PET-MAD, first guess at the structure, which DFT may not use (8 atoms): 14 s on 4 vCPUs (AMD EPYC).", "r²SCAN single point, 5 runs (8 atoms): from 8 s (200 k-points, light settings) to 19 s (600 k-points) on 4 vCPUs (Intel Xeon), summing to 64 s.", "r²SCAN relaxation (8 atoms, 245 k-points, 5 steps): 15 s on 4 vCPUs (Intel Xeon).", "r²SCAN single point with band energies (8 atoms, 288 k-points, bands at 153 k-points): 27 s on 4 vCPUs (Intel Xeon).", "Together these used 8.0 vCPU-minutes."]}}